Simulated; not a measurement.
{"formula": "YSc4Sb5", "space_group": "Immm", "property": "orbital make-up of the electronic states", "method": {"name": "r²SCAN+rVV10, with Löwdin's projections of the states", "program": "our DFT code", "known_error": "In our tests on 61 crystals, our DFT code and VASP agreed within 0.05 eV on a centre and 1 point on a share nine times in ten, but another choice of orbitals often changes a share by 10 to 60% of itself, and typically moves a centre by 0.1 eV, or by 0.3 for an early metal's d and 0.7 for a metal's p."}, "notes": ["Our DFT code projects the states on free atoms' orbitals, made orthogonal by Löwdin's method, and our own script averages over energy, so counts and shares are approximate.", "A shell's centre is the mean energy of the middle 80% of its filled states, over all its element's atoms, and its marks are the means around their 10% and 90% points. Its count includes its share of the bonds, so a formally empty shell has one too.", "Energies are from the Fermi level, and states are counted down to −17 eV. A shell may have gaps between its marks, so its centre is a mean and needn't be a level. Weight in a distant band can pull a mark far out, and the centre too.", "Densities of states are of both spins, and are converged to about 5%, except beside narrow peaks and in dips. Those at the Fermi level are averaged over about 0.1 eV, so beside a steep edge they take in its tail.", "The rest of the states lies in shells that aren't named, such as most elements' outer s, or in no orbital, as between the atoms. Most metals' empty p shells aren't projected on, so their neighbours' counts and shares take in part of that weight.", "The d shells of Y and Sc are wide enough to take in part of the neighbours' states, so their weight in the filled states and at the Fermi level can be too high.", "These states are calculated without spin–orbit coupling, which would split Sb 5p."], "values": {"filled_shells": {"Y 4d": {"electrons_per_atom": 2.1, "centre_eV": null, "lower_mark_eV": null, "upper_mark_eV": -1.1}, "Sc 3d": {"electrons_per_atom": 1.8, "centre_eV": -2.15, "lower_mark_eV": null, "upper_mark_eV": -1.0}, "Sb 5s": {"electrons_per_atom": 1.6, "centre_eV": -9.3, "lower_mark_eV": -10.0, "upper_mark_eV": -8.1}, "Sb 5p": {"electrons_per_atom": 4.0, "centre_eV": -2.46, "lower_mark_eV": -4.0, "upper_mark_eV": -1.2}}, "states_at_the_fermi_level_per_eV_per_atom": 0.14, "mean_states_per_eV_per_atom_in_ranges_from_the_fermi_level": {"−1.5 to 0 eV": 0.38, "−0.3 to 0 eV": 0.13, "0 to 0.3 eV": 0.16, "0 to 1.5 eV": 0.48}, "shares_at_the_fermi_level_percent": {"Sc 3d": 53, "Sb 5p": 30, "Y 4d": 13, "the rest": 4}, "states_at_the_fermi_level_per_eV_per_atom_of_its_element": {"Y 4d": 0.17, "Sc 3d": 0.18, "Sb 5s": 0.001, "Sb 5p": 0.082}}, "structure": {"cell": {"a": 4.19, "b": 5.945, "c": 20.922}, "sites": [["Y", "2a", 0, 0, 0], ["Sc", "4i", 0, 0, 0.2029], ["Sc", "4i", 0, 0, 0.3997], ["Sb", "2d", 0.5, 0, 0.5], ["Sb", "4j", 0.5, 0, 0.1059], ["Sb", "4j", 0.5, 0, 0.301]], "relaxed_in": "r²SCAN+rVV10", "starting_structure": "a calculated one from the Alexandria database"}, "ground_state": {"method": "r²SCAN+rVV10", "program": "our DFT code", "energy_above_hull_meV_per_atom": 14, "magnetic_order": "none"}, "notes_on_the_results": {"notes": ["Part of Y 4d lies far down, among the s bands, which pull its lower mark down to −8.2 eV, and can pull its centre too, which comes out at −2.81 eV, so neither is given as a value.", "Part of Sc 3d lies far down, among the s bands, which pull its lower mark down to −6.1 eV, so that isn't given as a value.", "Within 1.5 eV of the Fermi level the density of states, per eV and atom and averaged over about 0.1 eV, is highest (1.19) at the upper end of that range. Within 1.5 eV of the Fermi level it is lowest (0.13) at −0.25 eV."]}, "run_times": {"this_property": ["Our DFT code, r²SCAN+rVV10 single point with density of states (10 atoms, 9×9×9 k-mesh, 16×16×16 k-mesh for the density of states): 73 s on 16 vCPUs (AMD EPYC)."]}}